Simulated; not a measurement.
{"formula": "BiB2O4F", "space_group": "P3_2", "property": "point defect", "of": {"defect": "N on O's site", "site": ["O", "3a", 0.1529, 0.3528, 0.6007]}, "method": {"name": "HSE06 supercell at one k-point, with the atoms held where r²SCAN left them after a search in PBEsol, and corrected for its size", "program": "VASP 6.6.1, with our DFT code for the band gap and the permittivities, and pydefect 0.10.1 for the correction", "known_error": "Only two deep acceptors' levels were checked, which were 0.06 and 0.13 eV deeper than measured."}, "notes": ["Only the nearest neighbours are listed, so longer bonds may be left out.", "The remaining notes are on the crystal's structure and ground state.", "With spin–orbit coupling a gap in r²SCAN is usually too narrow, so it needn't be nearer the real one than the gap without."], "caution": "Some of these results are doubtful; see the notes after them.", "values": {"host_band_gap_eV": 5.95, "stable_charges": [1, 0, -1], "transition_levels": [{"charges": "+1/0", "above_valence_band_eV": 0.61, "below_conduction_band_eV": 5.34}, {"charges": "0/-1", "above_valence_band_eV": 1.95, "below_conduction_band_eV": 4.0}]}, "structure": {"cell": {"a": 6.722, "c": 6.47}, "sites": [["Bi", "3a", 0.0393, 0.4331, 0], ["B", "3a", 0.017, 0.3965, 0.4506], ["B", "3a", 0.0237, 0.9035, 0.0018], ["O", "3a", 0.0375, 0.0946, 0.886], ["O", "3a", 0.149, 0.5914, 0.3149], ["O", "3a", 0.1529, 0.3528, 0.6007], ["O", "3a", 0.3108, 0.1089, 0.6404], ["F", "3a", 0.5763, 0.1445, 0.9025]], "relaxed_in": "r²SCAN", "starting_structure": "a measured one from the Crystallography Open Database"}, "ground_state": {"method": "r²SCAN", "program": "our DFT code", "energy_above_hull_meV_per_atom": 0, "magnetic_order": "none"}, "notes_on_the_results": {"notes": ["Charges from +1 to −1 were calculated, in a supercell of 72 atoms whose images lie 9.3 Å apart. There, at one mean-value k-point, away from Γ, VASP relaxed twelve defect structures with PBEsol, and then, with r²SCAN, the best at each charge that the defect held. A relaxation stops, often at its first step in the second functional, once it is predicted to gain under 4 meV more in the first or 8 meV in the second, and that gain is counted. One that runs out of steps may have up to 50 meV left. The size correction (after Kumagai and Oba) uses a static permittivity of 12.3 to 14.9 by axis. Of three sites it is on the one that is lowest at a charge of −1, by 0.40 and 0.54 eV in PBEsol. Its other charges were started only there, and on another site its levels may differ. Of the four sites that O has, only three were calculated.", "VASP then ran HSE06 on three of the defect's structures and on the perfect cell, with the atoms held. Those are the states that were stable in r²SCAN or might become so, and the hybrid hasn't tested any other charge. The valence-band top is the perfect cell's highest level, moved by r²SCAN's step from its k-point to the true top, and the gap of 6.0 eV is HSE06's by our DFT code. These values leave out spin–orbit coupling, which narrows the ground state's gap by 0.91 eV.", "As the Fermi level rises through the gap, the defect's charge goes from +1 to 0, then −1. (+1/0) lies 0.61 eV above the valence-band top and 5.34 eV below the conduction-band bottom. (0/−1) lies 1.95 eV above the valence-band top and 4.00 eV below the conduction-band bottom.", "Counting from the valence-band top, the study from r²SCAN's energies, in the same gap, has (+1/0) at 0.52 eV; (0/−1) at 2.04 eV.", "At a charge of −1, it has 2 B at 1.50 Å and 1 Bi at 2.26 Å, where O had 2 B at 1.47 Å. At a charge of 0, with one unpaired electron and 71% of the atoms' spin on one N, it has 2 B at 1.53 Å, where O had 2 B at 1.47 Å. At a charge of +1, it has 2 B at 1.49 to 1.58 Å and 1 F at 1.55 Å, where O had 2 B at 1.47 Å, and one F atom has moved 0.9 Å towards the defect's site.", "In the study in r²SCAN, the last hole at a charge of +1 is bound hardly more deeply, if at all, than one that traps itself in the perfect crystal, which gains 0.90 eV with its self-interaction avoided. So it may belong or pass to the host, and that charge may not be stable. In such a compound of Bi, HSE06's gap may be too wide as well as too narrow, and the levels' depths err with it.", "The remaining notes are on the crystal's structure and ground state.", "Without spin–orbit coupling, a wide gap in r²SCAN of an oxide of Bi is typically within about 10% of the measured edge of absorption."]}, "run_times": {"this_property": ["Our DFT code, r²SCAN single point (24 atoms, 4×4×4 k-mesh): 18 s on 4 vCPUs (AMD EPYC).", "Our DFT code, HSE06 single point with band energies (24 atoms, 3×3×3 k-mesh, bands at 4 k-points): 93 s on 16 vCPUs (AMD EPYC).", "Our DFT code, r²SCAN single point with band energies (24 atoms, 96 k-points, bands at 4 k-points): 23 s on 4 vCPUs (AMD EPYC).", "Our DFT code, r²SCAN DFPT Γ-point phonons, permittivity and Born charges with their ground state (24 atoms, 4×4×4 k-mesh, further k-points of its own for the field's response): 48 s on 16 vCPUs (AMD EPYC).", "pydefect, finite-size charge corrections, 13 runs: 2 to 3 s each on 4 vCPUs (AMD EPYC), summing to 36 s.", "Its runs, timed or not, include those on the perfect crystal, and the semilocal search for the defect's structures."]}}